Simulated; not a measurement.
{"material": "amorphous SiO₂/largely crystalline HfO₂ with an oxide layer of 75% P and 25% Al", "family": "dipole layers between amorphous silica and largely crystalline hafnia", "design": {"dopant": "P", "codopant": "Al", "share": 25}, "added_cations_1e14_per_cm2": {"Al": 1.81, "P": 5.44}, "method": "Learned potentials made this structure. NEP89 quenched the two films, and PET-MAD relaxed them, and then, with every mass set to 25 u, melted the middle of the stack at 5000 K, held it at 3200 K for 4.5 ps, cooled it to 1400 K in 9 ps and then to 100 K, and relaxed it. r²SCAN at 500 eV (PAW, Γ point, dipole correction) then relaxed it for up to 12 steps, towards 0.12 eV/Å. Atoms tagged 0 stayed where the potentials put them, and those tagged 2 moved as one body. The undoped stacks' and crystalline oxides' values were calculated beforehand in the DFT code, with the same PAW files. A threshold shift is the vacuum step of a blank, which is the same stack with a layer of HfO₂, less this stack's. In trials with P alone, no chain of bonds joined the silica to the hafnia in 3 of 16 cells. The shift of such a cell is that of two separate faces with the oxide between them, and not of a bonded gate stack.", "check_against_measurements": "This method missed its check: for six elements, differences between mean shifts were 0.32 V off, where 0.25 was allowed and predicting no change gives 0.44. That supports a large change's direction, and not its size. The other quantities are unchecked. Measured with Al alone, in other stacks: +40 mV for each 10¹⁴/cm² (Suarez-Segovia et al., IEEE Electron Device Letters), and +0.12 V for 0.56 nm of its oxide (Zheng et al., IEEE Transactions on Electron Devices, 2022). No measured shift was compared for P.", "limits": "There is no silicon channel, gate metal or fixed charge, and the layer was put at the interface by hand. The potentials have no explicit long-range electrostatics. PET-MAD's energies favour large dipoles more than r²SCAN's do, so it probably exaggerates differences between layers. The slab's free faces can set its gap. The melt's height is fixed by an assumed volume for each oxide, which the added thickness mostly repeats.", "note": "This is one small glass. Its step scatters from glass to glass by 0.6 to 1.2 V, depending on the layer, so only the mean of many is a prediction. A state's shares are as the DFT code divides it among the atoms, and another division would give other shares.", "zero_of_the_shifts": "The blank only adds HfO₂ to HfO₂, which should shift nothing, yet its vacuum step lies 0.26 ± 0.05 V from that of the stack with no layer, for an unknown cause. So the zero of these shifts is unsure by about that much, and those from the blank were mostly more negative than the measured ones.", "threshold_shift_of_all_cells_V": {"mean": -0.291, "standard_error": 0.093, "cells": 126, "mean_from_the_stack_with_no_layer": -0.027}, "r2SCAN": {"vacuum_step_hafnia_less_silica_eV": -1.049, "slab_gap_eV": 4.13, "highest_filled_state_shares": {"Si": 0.0, "O": 0.94, "Hf": 0.06, "P": 0.0, "Al": 0.0}, "lowest_empty_state_shares": {"Si": 0.0, "O": 0.4, "Hf": 0.59, "P": 0.0, "Al": 0.0}, "threshold_shift_V": -0.868, "largest_force_left_eV_per_angstrom": 0.096, "dopants": {"Al": {"effective_coordination_number": 3.37, "oxygen_bond_angstrom": 1.739, "share_of_its_oxygens_on_Si": 0.33, "share_of_its_oxygens_on_Hf": 0.33}, "P": {"effective_coordination_number": 3.91, "oxygen_bond_angstrom": 1.537, "share_of_its_oxygens_on_Si": 0.0, "share_of_its_oxygens_on_Hf": 0.83}}, "Si_O_Si_bridges": 47, "oxygens_on_one_Si": 2, "O_O_bonds": 0}, "structure_from_the_learned_potentials": {"cell_angstrom": [10.5, 10.5, 30.0], "elements": "Si Si O O Si O Si O O O O O Si O O O Si O O O O Si O O Si O O O O O Si O O O O O O Si O O Si O O O Si O O O O O O Si O Si O O O Si O Si Si O Si Si Si Si Si O Si O Si O O O O Hf O Hf O O Hf O O Hf Hf Hf O Hf Hf O Hf O O O O O O O O Hf Hf O O O Hf Hf O Hf O O O O O Hf O O Hf Hf O O O Hf O O O O O Hf O O O Hf Hf O O O O Hf Hf Hf O O O O O O O O O P Al P P O O O O Al O P O O O P O P O O O O", "tags": "11101100101010010100111100111001100011101110011100100000011110100000011022212222111112112111122221212221221222112112221111211121112221221121212111111111111111111111111111", "positions_angstrom": [[9.885, 7.479, 11.703], [9.971, 4.571, 11.408], [9.574, 7.575, 10.097], [8.092, 8.083, 7.819], [0.204, 2.848, 9.133], [8.452, 7.742, 12.444], [3.524, 4.917, 7.845], [3.116, 3.634, 6.9], [1.774, 9.752, 10.482], [4.098, 6.416, 5.353], [4.338, 5.861, 11.537], [0.769, 2.7, 5.924], [1.43, 9.824, 12.105], [2.774, 8.664, 6.323], [2.64, 6.227, 7.486], [7.687, 1.447, 9.733], [5.498, 5.743, 5.985], [0.219, 4.255, 9.982], [1.29, 6.825, 5.397], [4.812, 10.078, 5.917], [2.65, 9.682, 13.118], [4.494, 4.543, 10.617], [10.497, 5.987, 12.025], [3.896, 0.482, 10.857], [6.309, 0.128, 6.111], [5.06, 5.32, 7.492], [5.721, 8.083, 12.446], [3.915, 8.339, 10.525], [3.429, 4.621, 9.414], [6.863, 2.955, 7.554], [2.055, 2.389, 6.88], [5.19, 2.035, 9.327], [4.184, 3.171, 11.43], [10.346, 6.828, 7.738], [1.585, 2.335, 8.438], [8.13, 5.674, 8.832], [0.732, 0.746, 12.458], [7.461, 0.741, 11.184], [6.112, 1.398, 11.79], [6.619, 6.899, 5.929], [10.14, 1.719, 11.822], [10.322, 1.718, 10.209], [6.852, 6.974, 10.542], [3.594, 10.123, 8.352], [2.75, 7.057, 6.092], [8.36, 4.764, 11.241], [6.032, 4.52, 10.11], [7.296, 9.634, 11.004], [6.418, 1.572, 5.352], [9.166, 7.465, 5.497], [8.682, 1.1, 12.16], [3.431, 10.082, 6.746], [10.021, 4.987, 5.987], [7.791, 7.989, 6.212], [2.642, 0.963, 6.382], [6.151, 4.342, 5.378], [6.517, 0.387, 7.696], [4.357, 7.464, 11.825], [0.395, 8.575, 12.272], [3.304, 9.783, 9.951], [4.821, 1.776, 10.892], [9.66, 3.036, 7.907], [7.327, 5.455, 10.205], [9.029, 7.041, 8.658], [10.364, 6.546, 6.127], [6.956, 3.012, 5.921], [6.589, 1.735, 8.582], [8.534, 3.008, 5.525], [9.867, 3.431, 6.332], [10.244, 3.266, 12.342], [7.117, 8.153, 11.63], [7.341, 9.453, 5.659], [5.935, 7.404, 24.642], [8.327, 9.153, 22.635], [3.127, 0.403, 24.589], [5.295, 0.198, 19.453], [5.606, 2.154, 22.831], [9.744, 0.4, 23.12], [5.934, 0.404, 24.642], [3.078, 9.154, 22.632], [3.974, 3.416, 16.414], [6.056, 2.058, 19.383], [0.443, 2.818, 18.897], [2.874, 2.476, 20.419], [6.113, 9.396, 16.57], [7.078, 9.153, 24.219], [10.25, 5.29, 19.363], [7.733, 2.021, 20.594], [4.493, 7.403, 23.115], [1.549, 4.055, 20.7], [2.407, 9.455, 20.674], [5.678, 2.685, 15.411], [3.501, 4.366, 14.68], [5.606, 5.653, 22.83], [3.077, 2.154, 22.633], [0.685, 0.4, 24.645], [3.077, 5.656, 22.633], [3.039, 1.682, 16.054], [8.375, 3.904, 24.594], [8.108, 5.85, 20.422], [1.83, 5.65, 24.22], [5.934, 3.904, 24.644], [0.355, 9.152, 22.832], [2.0, 0.468, 17.973], [7.08, 5.652, 24.22], [1.83, 2.151, 24.22], [4.311, 5.834, 19.724], [7.079, 2.152, 24.22], [0.685, 3.901, 24.648], [3.126, 3.903, 24.588], [9.557, 7.437, 21.002], [4.134, 8.885, 19.844], [8.327, 2.154, 22.636], [5.41, 4.155, 19.4], [0.699, 9.267, 19.489], [3.127, 7.404, 24.591], [9.742, 7.401, 23.12], [4.494, 3.904, 23.116], [4.01, 0.635, 20.916], [6.748, 5.755, 18.961], [6.398, 9.15, 18.642], [0.654, 7.274, 19.346], [0.355, 5.651, 22.833], [3.686, 2.972, 18.588], [1.527, 0.892, 20.486], [6.87, 7.498, 20.859], [0.354, 2.152, 22.835], [5.433, 7.319, 19.346], [4.391, 3.602, 21.065], [9.365, 0.43, 20.805], [0.686, 7.401, 24.645], [1.831, 9.15, 24.219], [9.743, 3.901, 23.121], [9.814, 1.101, 16.833], [8.376, 7.404, 24.595], [8.376, 0.402, 24.593], [6.843, 0.112, 20.781], [8.21, 9.086, 20.437], [4.494, 0.405, 23.117], [0.088, 0.66, 18.971], [5.605, 9.154, 22.829], [7.258, 0.6, 16.738], [8.327, 5.655, 22.635], [5.829, 4.045, 17.277], [10.335, 7.877, 17.242], [1.913, 7.507, 20.758], [4.434, 0.08, 17.421], [2.256, 7.296, 18.006], [8.977, 9.693, 18.45], [8.963, 8.329, 17.632], [3.391, 8.907, 14.497], [3.322, 6.793, 17.084], [0.242, 3.913, 19.93], [8.54, 1.759, 18.706], [7.139, 4.828, 15.19], [8.591, 7.43, 18.855], [4.702, 7.487, 17.324], [3.375, 5.974, 14.291], [5.065, 9.13, 14.99], [6.702, 3.689, 15.99], [2.994, 7.149, 15.56], [7.9, 8.369, 16.529], [3.452, 7.34, 13.217], [8.409, 1.526, 17.156], [7.118, 4.003, 20.659], [2.963, 0.355, 16.816], [9.57, 3.58, 20.901], [3.392, 5.288, 17.13], [2.596, 9.726, 15.884], [8.031, 2.924, 16.534]]}, "structure_after_r2SCAN": {"cell_angstrom": [10.5, 10.5, 30.0], "elements": "Si Si O O Si O Si O O O O O Si O O O Si O O O O Si O O Si O O O O O Si O O O O O O Si O O Si O O O Si O O O O O O Si O Si O O O Si O Si Si O Si Si Si Si Si O Si O Si O O O O Hf O Hf O O Hf O O Hf Hf Hf O Hf Hf O Hf O O O O O O O O Hf Hf O O O Hf Hf O Hf O O O O O Hf O O Hf Hf O O O Hf O O O O O Hf O O O Hf Hf O O O O Hf Hf Hf O O O O O O O O O P Al P P O O O O Al O P O O O P O P O O O O", "tags": "11101100101010010100111100111001100011101110011100100000011110100000011022212222111112112111122221212221221222112112221111211121112221221121212111111111111111111111111111", "positions_angstrom": [[9.835, 7.484, 11.701], [9.969, 4.606, 11.39], [9.55, 7.582, 10.095], [8.092, 8.083, 7.819], [0.205, 2.866, 9.131], [8.406, 7.693, 12.459], [3.524, 4.917, 7.845], [3.116, 3.634, 6.9], [1.678, 9.772, 10.387], [4.098, 6.416, 5.353], [4.261, 5.934, 11.491], [0.769, 2.7, 5.924], [1.309, 9.88, 11.994], [2.774, 8.664, 6.323], [2.64, 6.227, 7.486], [7.652, 1.425, 9.751], [5.498, 5.743, 5.985], [0.228, 4.282, 9.97], [1.29, 6.825, 5.397], [4.812, 10.078, 5.917], [2.548, 9.79, 12.969], [4.465, 4.595, 10.629], [10.51, 6.016, 12.013], [3.738, 0.592, 10.809], [6.309, 0.128, 6.111], [5.06, 5.32, 7.492], [5.67, 8.064, 12.474], [3.888, 8.43, 10.544], [3.416, 4.62, 9.406], [6.863, 2.955, 7.554], [2.055, 2.389, 6.88], [5.186, 2.051, 9.318], [4.163, 3.219, 11.433], [10.346, 6.828, 7.738], [1.585, 2.335, 8.438], [8.13, 5.674, 8.832], [0.615, 0.774, 12.413], [7.387, 0.743, 11.206], [6.011, 1.362, 11.779], [6.619, 6.899, 5.929], [10.046, 1.781, 11.813], [10.256, 1.763, 10.203], [6.834, 7.004, 10.528], [3.594, 10.123, 8.352], [2.75, 7.057, 6.092], [8.36, 4.809, 11.232], [6.009, 4.555, 10.135], [7.277, 9.631, 11.072], [6.418, 1.572, 5.352], [9.166, 7.465, 5.497], [8.585, 1.195, 12.17], [3.431, 10.082, 6.746], [10.021, 4.987, 5.987], [7.791, 7.989, 6.212], [2.642, 0.963, 6.382], [6.151, 4.342, 5.378], [6.517, 0.387, 7.696], [4.278, 7.519, 11.842], [0.315, 8.616, 12.241], [3.24, 9.83, 9.938], [4.752, 1.815, 10.872], [9.66, 3.036, 7.907], [7.307, 5.484, 10.202], [9.029, 7.041, 8.658], [10.364, 6.546, 6.127], [6.956, 3.012, 5.921], [6.589, 1.735, 8.582], [8.534, 3.008, 5.525], [9.867, 3.431, 6.332], [10.212, 3.314, 12.34], [7.066, 8.14, 11.666], [7.341, 9.453, 5.659], [5.211, 7.902, 24.508], [7.604, 9.651, 22.501], [2.404, 0.901, 24.456], [4.629, 0.666, 19.366], [4.882, 2.652, 22.697], [9.02, 0.898, 22.986], [5.211, 0.902, 24.509], [2.354, 9.653, 22.499], [3.311, 3.738, 16.311], [5.367, 2.526, 19.29], [-0.239, 3.286, 18.755], [2.184, 2.955, 20.301], [5.584, 9.851, 16.501], [6.355, 9.651, 24.086], [9.568, 5.75, 19.226], [7.055, 2.508, 20.449], [3.769, 7.902, 22.982], [0.842, 4.52, 20.58], [1.722, 9.929, 20.534], [5.014, 3.083, 15.268], [2.686, 4.615, 14.62], [4.882, 6.151, 22.696], [2.353, 2.653, 22.499], [-0.038, 0.898, 24.512], [2.353, 6.155, 22.5], [2.361, 2.021, 15.959], [7.652, 4.403, 24.46], [7.428, 6.333, 20.28], [1.107, 6.149, 24.087], [5.211, 4.403, 24.51], [-0.368, 9.65, 22.699], [1.371, 0.72, 17.838], [6.356, 6.151, 24.087], [1.107, 2.65, 24.087], [3.632, 6.307, 19.627], [6.356, 2.651, 24.087], [-0.039, 4.4, 24.515], [2.402, 4.402, 24.455], [8.872, 7.917, 20.877], [3.467, 9.361, 19.727], [7.603, 2.653, 22.502], [4.732, 4.635, 19.27], [-0.004, 9.718, 19.397], [2.403, 7.902, 24.458], [9.019, 7.899, 22.987], [3.77, 4.403, 22.982], [3.312, 1.111, 20.793], [6.068, 6.246, 18.812], [5.802, 9.61, 18.591], [-0.012, 7.728, 19.217], [-0.369, 6.15, 22.7], [2.991, 3.385, 18.462], [0.843, 1.369, 20.327], [6.208, 7.968, 20.734], [-0.369, 2.65, 22.702], [4.75, 7.789, 19.256], [3.697, 4.082, 20.927], [8.679, 0.928, 20.637], [-0.037, 7.9, 24.512], [1.108, 9.648, 24.086], [9.019, 4.399, 22.988], [9.194, 1.61, 16.689], [7.652, 7.902, 24.461], [7.652, 0.9, 24.459], [6.169, 0.596, 20.68], [7.526, 9.57, 20.286], [3.771, 0.903, 22.984], [-0.571, 1.115, 18.823], [4.882, 9.652, 22.696], [6.651, 1.086, 16.58], [7.603, 6.154, 22.502], [5.21, 4.37, 17.186], [9.753, 8.376, 17.12], [1.264, 7.978, 20.607], [3.842, 0.505, 17.315], [1.593, 7.614, 17.852], [8.334, 10.176, 18.287], [8.374, 8.797, 17.504], [3.035, 9.132, 14.468], [2.728, 7.181, 16.982], [-0.449, 4.375, 19.792], [7.847, 2.273, 18.533], [6.315, 5.307, 15.058], [7.988, 7.894, 18.712], [4.045, 7.961, 17.246], [2.812, 6.216, 14.237], [4.676, 9.437, 14.902], [6.014, 4.113, 15.846], [2.453, 7.495, 15.423], [7.325, 8.806, 16.396], [3.285, 7.442, 13.152], [7.784, 2.034, 16.988], [6.43, 4.494, 20.519], [2.366, 0.683, 16.696], [8.87, 4.048, 20.753], [2.913, 5.688, 17.01], [2.132, 10.044, 15.733], [7.407, 3.403, 16.293]]}, "run_times": ["melt and quench of 2 cells with the learned potential PET-MAD, 64 runs (170 atoms): 2,314 to 6,516 s each on 4 vCPUs (AMD EPYC, Intel Xeon).", "r²SCAN relaxation, 128 runs (170 atoms): 113 to 1,440 s each on 16 vCPUs (AMD EPYC, Intel Xeon).", "HSE06 single point, 3 runs (170 atoms): 576 to 967 s each on 16 vCPUs (AMD EPYC, Intel Xeon)."]}